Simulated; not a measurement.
{"formula": "CaCo2O4", "space_group": "Pnma", "property": "point defect", "of": {"defect": "N on O's site", "site": ["O", "4c", 0.0804, 0.25, 0.5719]}, "method": {"name": "r²SCAN supercell at one k-point, searched from several starting structures in PBEsol, corrected for its size, and set against HSE06's band edges", "program": "VASP 6.6.1, with our DFT code for the band edges and the permittivity, and pydefect 0.10.1 for the correction", "known_error": "Twenty-four acceptors' levels were 0.26 eV from measured ones on average, and mostly too deep; formation energies were 0.5 eV off for Schottky and Frenkel pairs, nearly all in halides, and a like calculation of neutral oxygen vacancies was 0.8 eV off."}, "notes": ["This method has missed carriers that trap themselves on low-spin Co in its oxides, so it may miss one on Co here, and a level near a band edge may in truth be deeper.", "N₂ and O₂ are taken as no richer than at 1000 K and 1 bar, and all else is at 0 K.", "Only the nearest neighbours are listed, so longer bonds may be left out. The host's Co may turn high-spin beside a defect, which wasn't sought, so lower states may have been missed. HSE06 may make the gap of a non-magnetic compound of Co far too wide, as it does pyrite's by over 1 eV, so levels may lie nearer one edge or both than is given. The edges' error also passes into the formation energies of charged states, and of those with a shallow or localised carrier.", "The remaining notes are on the crystal's structure and ground state.", "A real form can lie above another if it is made at high pressure or temperature. DFT can also misrank two forms, as r²SCAN puts rutile above anatase, and hcp Co above bcc.", "The gap in r²SCAN is typically 20 to 30% too narrow, by our tests."], "caution": "Some of these results are doubtful; see the notes after them.", "structure": {"cell": {"a": 8.763, "b": 2.899, "c": 10.244}, "sites": [["Ca", "4c", 0.2385, 0.25, 0.1638], ["Co", "4c", 0.056, 0.25, 0.3883], ["Co", "4c", 0.0844, 0.25, 0.9024], ["O", "4c", 0.0804, 0.25, 0.5719], ["O", "4c", 0.3026, 0.25, 0.8453], ["O", "4c", 0.3862, 0.25, 0.5235], ["O", "4c", 0.4681, 0.25, 0.288]], "relaxed_in": "r²SCAN", "starting_structure": "a calculated one from the Materials Project"}, "values": {"host_band_gap_eV": 3.56, "stable_charges": null, "transition_levels": [{"charges": "0/-1", "above_valence_band_eV": null, "below_conduction_band_eV": null}], "formation_energy_with_fermi_level_at_valence_band_top_eV": {"0": null, "-1": 4.93}, "formation_energy_with_fermi_level_in_mid_gap_eV": null, "growth_for_these_energies": {"favours_the_defect": "most", "chemical_potentials_from_elements_at_0_K_eV": {"N": -1.03, "O": -1.66}, "in_equilibrium_with": ["N₂ gas at 1000 K and 1 bar", "solid CaO from the Materials Project", "solid Co₃O₄ from the Materials Project"]}, "unpaired_electrons": {"0": 1, "-1": 0}}, "ground_state": {"method": "r²SCAN", "program": "our DFT code", "energy_above_hull_meV_per_atom": 34, "magnetic_order": "none"}, "notes_on_the_results": {"notes": ["Charges from +1 to −1 were calculated, in a supercell of 112 atoms whose images lie 10.5 Å apart. There, at one mean-value k-point, away from Γ, VASP relaxed ten defect structures with PBEsol, and then, with r²SCAN, the best at each charge that the defect held. A relaxation stops, often at its first step in the second functional, once it is predicted to gain under 4 meV more in the first or 8 meV in the second, and that gain is counted. One that runs out of steps may have up to 50 meV left. The size correction (after Kumagai and Oba) uses a static permittivity of 11.4 to 11.6 by axis. Of three sites it is on the one that is lowest at a charge of −1, by 0.09 and 0.21 eV in PBEsol. Its other charges were started only there, and on another site its levels may differ. Of the four sites that O has, only three were calculated.", "Aligned by the mean electrostatic potential, HSE06's valence-band top lies 1.53 eV below r²SCAN's, and its conduction-band bottom 0.79 eV above r²SCAN's, whose gap is 1.23 eV with the supercell's settings. Unless it is said below, a deep level stays put while those edges move, so its depth changes by that edge's shift.", "It isn't clear whether one of its orbitals shifts with a band edge from r²SCAN to HSE06, which leaves its donor level (between 2.25 and 3.56 eV below the conduction-band bottom) unsettled.", "At a charge of −1, it has 3 Co at 1.85 to 1.87 Å and 2 Ca at 2.35 Å, where O had 3 Co at 1.89 to 1.92 Å and 2 Ca at 2.35 Å. At a charge of 0, with one unpaired electron and 78% of the atoms' spin on three Co and one N, it has 3 Co at 1.80 to 1.85 Å and 2 Ca at 2.47 Å, where O had 3 Co at 1.89 to 1.92 Å and 2 Ca at 2.35 Å. At a charge of +1, it has 3 Co at 1.80 to 1.85 Å and 2 Ca at 2.47 Å, where O had 3 Co at 1.89 to 1.92 Å and 2 Ca at 2.35 Å.", "The following capture's numbers are only for information, and aren't settled, since the energy of one of its two charges isn't. At a charge of −1 the defect can capture a hole from the valence-band top, which frees 2.13 eV. The energy that the atoms then give to phonons is uncertain, since before they move the captured carrier may lie partly in a band, so it isn't given, and nor is what follows from it. Any error in HSE06's gap passes into these energies.", "This method gives each carrier all of its band edge's move from r²SCAN to HSE06, or none of it, though a carrier may really take a part. Carriers that several atoms near the defect share are given none, which may leave the calculated state too low at a charge of +1 and 0. So the energy at a charge of +1 or 0 turns on that, and isn't settled. That leaves the list of stable charges, the formation energy in mid-gap and the levels (+1/0) and (0/−1) unsettled.", "The energy at a charge of +1 turns on whether one of its orbitals shifts with a band edge from r²SCAN to HSE06, so neither that nor its levels are settled. Whether a charge more positive than 0 is stable isn't known, since that turns on an energy that this method can't give.", "These numbers aren't settled, and are only for information. The charges that came out stable are +1, 0 and −1. With the Fermi level at the valence-band top, the formation energy came out at 1.49 eV at a charge of +1 and 2.79 eV at 0. Counted from the valence-band top, the runs put the level (+1/0) at 1.30 eV and the level (0/−1) at 2.13 eV. In mid-gap the formation energy came out at 2.79 eV.", "The remaining notes are on the crystal's structure and ground state.", "The crystal lies 34 meV per atom above another structure of this formula, one from the Materials Project in space group Pmmn."]}, "run_times": {"this_property": ["Our DFT code, r²SCAN single point (28 atoms, 40 k-points): 13 s on 4 vCPUs (AMD EPYC).", "Our DFT code, HSE06 single point with band energies (28 atoms, 81 k-points, bands at 4 k-points): 5.1 min on 16 vCPUs (AMD EPYC).", "Our DFT code, r²SCAN single point with band energies (28 atoms, 108 k-points, bands at 4 k-points): 30 s on 4 vCPUs (AMD EPYC).", "Our DFT code, r²SCAN DFPT Γ-point phonons, permittivity and Born charges with their ground state (28 atoms, 108 k-points, further k-points of its own for the field's response): 1.9 min on 16 vCPUs (AMD EPYC).", "pydefect, finite-size charge corrections, 17 runs: 2 to 4 s each on 4 vCPUs (AMD EPYC), summing to 49 s.", "Its runs, timed or not, include those on the perfect crystal, and any on an element, but not those behind its hull of competing phases."]}}